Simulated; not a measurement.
{"film": "amorphous Si₂N₂O", "gas": "HBr", "bond": "Si–O", "reaction": "Si–O + HBr → Si–Br + H–O", "method": "Plane-wave PAW DFT in VASP 6.6.1, at Γ, in fixed periodic cells with one molecule and no spin. The learned potential PET-MAD, with D3(BJ), proposed paths from each bond's roomiest sides, chose the bonds that DFT repeats, and chose the optimiser's steps. r²SCAN+rVV10 converged every minimum and saddle on its own forces at 400 eV, and relaxed down both sides of each saddle. Vibrations, and the energies that an outcome or a doubt quotes, are also at those settings. The other energies are single points at those structures, at 600 eV and with harder PAW datasets for most non-metals, in r²SCAN+rVV10, r²SCAN, rev-vdW-DF2 and PBE0-D3(BJ), of which the last three may prefer other structures. The top and the products were also tried as a triplet and with opposed spins, in r²SCAN+rVV10.", "cells": "The film is modelled by 6 periodic cells, with no surface, which were chosen from 32 for a low energy, a wide gap and few dangling bonds. First the learned potential PET-MAD-S 1.6 quenched 1 from the melt at a median of about 60 K/ps, with springs to keep hot anions from pairing; learned NEP potentials quenched 5 from the melt at a median of about 4 K/ps and a chosen density, with springs against gas molecules, and the learned PET-MAD-S 1.6 annealed those. r²SCAN, in an earlier build of our DFT code, then aged each by keeping whichever of over 100 local disturbances lowered it, and r²SCAN+rVV10 relaxed it to zero stress. This record uses 3 of them, with their atoms relaxed again in VASP.", "atoms_in_a_cell": {"N": 44, "O": 22, "Si": 44}, "check_against_measurements": "These reactions missed our check against the literature, which is thin, and covers only H₂O and H₂ at Si–O, Ge–O, Si–Si and Si–N. With zero-point energies, r²SCAN+rVV10's lowest energies of reaction were 0.5 to 1.6 eV under four measured enthalpies, in silica, a sodium silicate and amorphous silicon, with one sign right. That mean error of 1.1 eV, or 530% of their size, misses both our first mark of 35% and the looser 0.3 eV that replaced it. Looking afterwards, we found each measured value between our lowest and typical ones, so these quickly made cells' most strained bonds are probably weaker than those that such measurements see. Only two of three measured orders were right, as H₂ came out harder to free from silicon than from its nitride. Two barriers met their mark of 25% on average, which says little: H₂'s release from silicon was 36% too high, and SiO₂'s typical barrier for H₂O matched a value that a model only extrapolates from the growth of cracks.", "known_errors": "In 14 such reactions of small molecules, all four functionals put the top too low against CCSD(T), by 0.16 to 0.23 eV on average (12 to 18%). So their agreement doesn't bound the error, and a rate may be 10³ to 10⁴ times too high at 25 °C, though tunnelling would raise the true one. Their energies of reaction were 0.03 to 0.05 eV off (4 to 8%). At 26 bonds in films, none of them a sulphide or selenide, our second DFT code agreed in r²SCAN+rVV10 to about 0.01 eV (1 to 2%). So did a 2×2×2 mesh, but for In₂O₃ and silicon's Si–Si, where it was 0.05 to 0.08 eV higher (3 to 13%). The search can miss the molecule's lowest pose near a bond, which leaves a barrier too low. The rest is by the learned potential. In a cell twice as wide, tops moved by 0.05 eV on average (3%) and products by 0.08 eV (13%), mostly down. The choice of random bonds leaves a typical value unsure by about 0.2 eV (11% of a top, and 27% of an energy of reaction), and a lowest value depends on these cells' few most strained bonds. In eight cases of silicon's compounds with no metal, a search with twice the effort moved no lowest or median top or energy of reaction by over 0.07 eV (7% of their mean size).", "definitions": "The molecule H–Y splits across one of the film's bonds M–X, to give M–Y and X–H. Here M is Si, X is O, and Y is the molecule's Br. Energies over the free gas include the strain of making room in a cell of fixed volume, which a surface would spare, and which can outweigh the bonds' own energies in a dense film or for a large molecule. The molecule reacts alone, inside the film. A second molecule, a surface, a charge or a radical can lower the barrier greatly. Other reactions, as where H goes to an atom that isn't bonded to M, weren't searched, and may be easier or end lower. These products too may lie lower once they have moved further apart. The top is the path's highest saddle, and the barrier counts from the lowest minimum found before it, which is usually the intact molecule near the bond or bound to M. Its way through the film to that minimum isn't included, and may be the slower step. The potential also proposed other forms of the molecule and of the products near the path's two ends, and the ways between those and the path weren't followed. The energy of reaction is that of the products' lowest form found. Where the film relaxed lower once the gas was taken away, energies count from that. Rates are for one bond, by harmonic transition-state theory, with no tunnelling or back reaction. Only the molecule, M, X and X's own H vibrate, none more softly than 60 cm⁻¹. A prefactor goes with the barrier as given, and so holds the zero-point term. The rate at 1 bar is the rate once there times the chance that a molecule is there, in equilibrium with an ideal gas, and free energies have each gas at 1 bar. The film needn't last at these temperatures.", "search": "The cells have 133 such bonds. The potential searched 24 at random, and 24 more whose tops or products were their cell's lowest in a quicker look at the rest. At the random ones it found products that didn't last at 10, a saddle at 9, the molecule splitting at another bond first at 3 and no path at 2. Those counts aren't DFT's.", "summary_eV": {"the lowest top over the free gas": {"r²SCAN+rVV10": 0.47, "r²SCAN": 0.91, "rev-vdW-DF2": 0.56, "PBE0-D3(BJ)": 0.36, "note": "M and X stay bonded."}, "the barrier at the bond with the lowest top": {"r²SCAN+rVV10": 0.23, "r²SCAN": 0.23, "rev-vdW-DF2": 0.26, "PBE0-D3(BJ)": 0.23, "note": "M and X stay bonded."}, "the lowest energy of reaction": {"r²SCAN+rVV10": -0.16, "r²SCAN": 0.27, "rev-vdW-DF2": -0.09, "PBE0-D3(BJ)": -0.35, "note": "M and X stay bonded."}, "a typical top over the free gas": {"r²SCAN+rVV10": 3.55, "r²SCAN": 3.99, "rev-vdW-DF2": 3.41, "PBE0-D3(BJ)": 3.26, "note": "It's over 3 bonds. The potential found a path of this reaction's own at only 9 of 24 random bonds. M and X stay bonded at 1 of them."}, "a typical barrier": {"r²SCAN+rVV10": 1.41, "r²SCAN": 1.42, "rev-vdW-DF2": 1.3, "PBE0-D3(BJ)": 1.39, "note": "It's over 3 bonds. The potential found a path of this reaction's own at only 9 of 24 random bonds. M and X stay bonded at 1 of them."}, "a typical energy of reaction": {"r²SCAN+rVV10": 1.97, "r²SCAN": 2.41, "rev-vdW-DF2": 1.87, "PBE0-D3(BJ)": 1.69, "note": "It's over 3 bonds. The potential found a path of this reaction's own at only 9 of 24 random bonds. M and X stay bonded at 1 of them."}}, "methods_agree_on": {"the sign of the lowest energy of reaction": false, "the sign of a typical energy of reaction": true, "the order of the bonds' tops": true, "the order of their energies of reaction": true}, "bonds": [{"cell": 1, "atoms_M_and_X": [74, 63], "chosen_for": "a low top and low products", "outcome": "The path has one saddle. With the rest of the film held, the reacting atoms have no unstable vibration at the top, so their softest stands in for it, and any rate is rougher. M and X stay bonded in the products.", "over_the_free_gas_and_the_bare_film_eV": {"before the top": {"r²SCAN+rVV10": 0.25, "r²SCAN": 0.69, "rev-vdW-DF2": 0.3, "PBE0-D3(BJ)": 0.13}, "top": {"r²SCAN+rVV10": 0.47, "r²SCAN": 0.91, "rev-vdW-DF2": 0.56, "PBE0-D3(BJ)": 0.36}, "products": {"r²SCAN+rVV10": -0.16, "r²SCAN": 0.27, "rev-vdW-DF2": -0.09, "PBE0-D3(BJ)": -0.35}}, "barrier_eV": {"r²SCAN+rVV10": 0.23, "r²SCAN": 0.23, "rev-vdW-DF2": 0.26, "PBE0-D3(BJ)": 0.23}, "r²SCAN+rVV10": {"zero-point_energies_to_add_eV": {"before the top": 0.06, "top": 0.05, "products": 0.16}, "bare_film": {"M's_neighbours_Å": "O 1.62, O 1.63, O 1.63, N 1.75", "X's_neighbours_Å": "Si 1.63, Si 1.67", "angles_at_X_from_M_degrees": [120], "distances_Å": {"M–X": 1.63}, "Bader_charges": {"M": 3.19, "X": -1.62}, "gap_at_Γ_eV": {"r²SCAN+rVV10": 4.11, "PBE0-D3(BJ)": 5.91}}, "before the top": {"distances_Å": {"M–X": 1.63, "M–Y": 3.24, "Y–H": 1.43, "X–H": 2.71}, "Bader_charges": {"M": 3.19, "X": -1.64, "Y": -0.14, "H": 0.19}, "Y's_neighbours_Å": "H 1.43", "gap_at_Γ_eV": {"r²SCAN+rVV10": 4.11, "PBE0-D3(BJ)": 5.89}}, "top": {"distances_Å": {"M–X": 1.73, "M–Y": 3.13, "Y–H": 1.77, "X–H": 1.1}, "Bader_charges": {"M": 3.18, "X": -1.57, "Y": -0.59, "H": 0.57}, "gap_at_Γ_eV": {"r²SCAN+rVV10": 3.92, "PBE0-D3(BJ)": 5.57}}, "products": {"distances_Å": {"M–X": 1.88, "M–Y": 2.3, "Y–H": 2.7, "X–H": 1.0}, "Bader_charges": {"M": 3.1, "X": -1.58, "Y": -0.66, "H": 0.68}, "Y's_neighbours_Å": "Si 2.30", "gap_at_Γ_eV": {"r²SCAN+rVV10": 4.2, "PBE0-D3(BJ)": 5.98}}, "atoms_about_M_at_the_top_Å": "Si(M) 0.00 0.00 0.00; O 1.29 -0.37 0.91; O -1.18 -0.42 1.02; N 0.27 1.53 -0.76; O(X) -0.86 -0.68 -1.34; H(H) -0.25 -1.52 -1.69; Si -2.43 0.64 1.14; Si 1.21 1.17 -2.22; Si 1.26 -0.49 2.54; N -1.79 2.18 0.87; Si -2.57 -0.81 -1.42; Br(Y) 1.27 -2.41 -1.53; N -3.36 0.19 -0.25; O 0.43 0.31 -3.38; N -2.65 -2.48 -1.41; Si 3.79 -0.82 -1.40; N -3.04 -0.17 -2.95; O -0.43 -4.56 -0.32; O 1.10 -4.19 -3.92", "rates": {"25 °C": {"log10_prefactor_per_s": 12.2, "log10_rate_once_there_per_s": 8.4, "log10_rate_at_1_bar_per_s": -4.2, "its_range_over_the_methods": [-11.7, -2.2], "free_energy_of_reaction_eV": 0.46}, "400 °C": {"log10_prefactor_per_s": 12.0, "log10_rate_once_there_per_s": 10.3, "log10_rate_at_1_bar_per_s": 0.6, "its_range_over_the_methods": [-2.7, 1.5], "free_energy_of_reaction_eV": 1.07}, "900 °C": {"log10_prefactor_per_s": 11.9, "log10_rate_once_there_per_s": 11.0, "log10_rate_at_1_bar_per_s": 2.4, "its_range_over_the_methods": [0.5, 2.9], "free_energy_of_reaction_eV": 1.86}}}}, {"cell": 1, "atoms_M_and_X": [99, 64], "chosen_for": "being typical", "outcome": "The path has 2 saddles. The barrier counts from another minimum of the molecule's, which lies 0.02 eV under the path's start. With the rest of the film held, the reacting atoms have no unstable vibration at the top, so their softest stands in for it, and any rate is rougher.", "over_the_free_gas_and_the_bare_film_eV": {"before the top": {"r²SCAN+rVV10": 0.25, "r²SCAN": 0.69, "rev-vdW-DF2": 0.3, "PBE0-D3(BJ)": 0.13}, "top": {"r²SCAN+rVV10": 3.18, "r²SCAN": 3.62, "rev-vdW-DF2": 2.98, "PBE0-D3(BJ)": 2.98}, "products": {"r²SCAN+rVV10": 1.46, "r²SCAN": 1.9, "rev-vdW-DF2": 1.34, "PBE0-D3(BJ)": 1.23}}, "barrier_eV": {"r²SCAN+rVV10": 2.93, "r²SCAN": 2.94, "rev-vdW-DF2": 2.68, "PBE0-D3(BJ)": 2.85}, "r²SCAN+rVV10": {"zero-point_energies_to_add_eV": {"before the top": 0.06, "top": 0.13, "products": 0.16}, "each_step's_start,_saddle_and_end_over_the_path's_start,_at_the_search's_settings,_eV": [[0.0, 0.05, 0.0], [0.0, 2.95, 1.21]], "bare_film": {"M's_neighbours_Å": "O 1.64, N 1.74, N 1.80, N 1.82", "X's_neighbours_Å": "Si 1.64, Si 1.64", "angles_at_X_from_M_degrees": [126], "distances_Å": {"M–X": 1.64}, "Bader_charges": {"M": 3.12, "X": -1.63}, "gap_at_Γ_eV": {"r²SCAN+rVV10": 4.11, "PBE0-D3(BJ)": 5.91}}, "before the top": {"distances_Å": {"M–X": 1.63, "M–Y": 3.95, "Y–H": 1.43, "X–H": 3.99}, "Bader_charges": {"M": 3.12, "X": -1.64, "Y": -0.14, "H": 0.19}, "Y's_neighbours_Å": "H 1.43", "gap_at_Γ_eV": {"r²SCAN+rVV10": 4.11, "PBE0-D3(BJ)": 5.89}}, "top": {"distances_Å": {"M–X": 2.33, "M–Y": 2.47, "Y–H": 2.41, "X–H": 0.97}, "Bader_charges": {"M": 2.87, "X": -1.46, "Y": -0.61, "H": 0.64}, "gap_at_Γ_eV": {"r²SCAN+rVV10": 3.79, "PBE0-D3(BJ)": 5.48}}, "products": {"distances_Å": {"M–X": 3.73, "M–Y": 2.3, "Y–H": 2.75, "X–H": 0.97}, "Bader_charges": {"M": 2.96, "X": -1.5, "Y": -0.66, "H": 0.66}, "Y's_neighbours_Å": "Si 2.30, Si 2.50", "other_bonds_changed": {"made": {"O–Si": 1, "O(X)–Si": 1, "Si–Br(Y)": 1}}, "gap_at_Γ_eV": {"r²SCAN+rVV10": 4.2, "PBE0-D3(BJ)": 5.98}}, "atoms_about_M_at_the_top_Å": "Si(M) 0.00 0.00 0.00; N 0.42 -1.70 -0.24; N -0.17 0.49 -1.74; N -1.58 0.20 0.88; O(X) 0.59 0.62 2.16; Br(Y) 1.87 1.61 0.01; H(H) 0.56 1.59 2.04; Si 0.14 -2.02 -1.96; Si -1.30 1.82 -1.77; N -1.10 2.66 -0.24; Si -2.36 1.69 0.38; N 1.51 -1.69 2.26; Si 2.05 -0.09 2.58; O -1.17 -1.47 3.13; O 2.70 0.94 -2.70; O 2.08 0.55 4.11", "rates": {"25 °C": {"log10_prefactor_per_s": 11.0, "log10_rate_once_there_per_s": -38.5, "log10_rate_at_1_bar_per_s": -51.2, "its_range_over_the_methods": [-58.8, -47.9], "free_energy_of_reaction_eV": 2.08}, "400 °C": {"log10_prefactor_per_s": 11.7, "log10_rate_once_there_per_s": -10.2, "log10_rate_at_1_bar_per_s": -20.0, "its_range_over_the_methods": [-23.4, -18.5], "free_energy_of_reaction_eV": 2.69}, "900 °C": {"log10_prefactor_per_s": 11.9, "log10_rate_once_there_per_s": -0.6, "log10_rate_at_1_bar_per_s": -9.3, "its_range_over_the_methods": [-11.2, -8.5], "free_energy_of_reaction_eV": 3.45}}}}, {"cell": 2, "atoms_M_and_X": [89, 60], "chosen_for": "being typical", "outcome": "The path has 2 saddles. The products' lowest form is 0.18 eV under the path's own end.", "over_the_free_gas_and_the_bare_film_eV": {"before the top": {"r²SCAN+rVV10": 3.3, "r²SCAN": 3.72, "rev-vdW-DF2": 3.27, "PBE0-D3(BJ)": 2.98}, "top": {"r²SCAN+rVV10": 3.62, "r²SCAN": 4.05, "rev-vdW-DF2": 3.54, "PBE0-D3(BJ)": 3.31}, "products": {"r²SCAN+rVV10": 2.11, "r²SCAN": 2.54, "rev-vdW-DF2": 2.03, "PBE0-D3(BJ)": 1.88}}, "barrier_eV": {"r²SCAN+rVV10": 0.32, "r²SCAN": 0.32, "rev-vdW-DF2": 0.27, "PBE0-D3(BJ)": 0.34}, "r²SCAN+rVV10": {"zero-point_energies_to_add_eV": {"before the top": 0.09, "top": 0.01, "products": 0.15}, "top's_imaginary_wavenumber_with_the_rest_of_the_film_held_per_cm": 630, "each_step's_start,_saddle_and_end_over_the_path's_start,_at_the_search's_settings,_eV": [[0.0, 0.32, -0.76], [-0.76, -0.68, -1.0]], "bare_film": {"M's_neighbours_Å": "O 1.61, O 1.63, N 1.66, N 1.76", "X's_neighbours_Å": "Si 1.63, Si 1.63", "angles_at_X_from_M_degrees": [135], "distances_Å": {"M–X": 1.63}, "Bader_charges": {"M": 3.2, "X": -1.64}, "gap_at_Γ_eV": {"r²SCAN+rVV10": 3.6, "PBE0-D3(BJ)": 5.38}}, "before the top": {"distances_Å": {"M–X": 1.65, "M–Y": 2.25, "Y–H": 1.44, "X–H": 2.55}, "Bader_charges": {"M": 3.17, "X": -1.64, "Y": -0.13, "H": 0.12}, "Y's_neighbours_Å": "H 1.44, Si 2.25", "gap_at_Γ_eV": {"r²SCAN+rVV10": 3.35, "PBE0-D3(BJ)": 5.12}}, "top": {"distances_Å": {"M–X": 1.71, "M–Y": 2.27, "Y–H": 1.49, "X–H": 1.63}, "Bader_charges": {"M": 3.15, "X": -1.6, "Y": -0.34, "H": 0.32}, "gap_at_Γ_eV": {"r²SCAN+rVV10": 3.35, "PBE0-D3(BJ)": 5.12}}, "products": {"distances_Å": {"M–X": 2.98, "M–Y": 2.16, "Y–H": 3.16, "X–H": 0.98}, "Bader_charges": {"M": 3.05, "X": -1.49, "Y": -0.71, "H": 0.65}, "Y's_neighbours_Å": "Si 2.16", "gap_at_Γ_eV": {"r²SCAN+rVV10": 3.63, "PBE0-D3(BJ)": 5.4}}, "atoms_about_M_at_the_top_Å": "Si(M) 0.00 0.00 0.00; N 0.77 0.59 1.32; O 1.12 -1.20 -0.29; O(X) 0.51 1.11 -1.20; N -1.67 0.23 0.82; H(H) -0.18 0.06 -2.25; Br(Y) -1.20 -0.89 -1.71; Si 0.61 2.18 1.85; Si 0.95 2.68 -1.20; N 1.31 3.02 0.45; O -0.32 3.37 -1.94; N -2.10 1.69 -3.21; O 2.14 3.14 -2.17; O -3.46 -0.80 -2.98; N -1.53 -2.81 -3.52; Si -1.29 1.25 -4.66; N 0.43 1.01 -4.90; N -1.55 -0.46 -4.85; Si -2.57 -1.58 -4.15", "rates": {"25 °C": {"log10_prefactor_per_s": 14.0, "log10_rate_once_there_per_s": 8.6, "log10_rate_at_1_bar_per_s": -56.6, "its_range_over_the_methods": [-63.7, -51.3], "free_energy_of_reaction_eV": 2.72}, "400 °C": {"log10_prefactor_per_s": 13.6, "log10_rate_once_there_per_s": 11.2, "log10_rate_at_1_bar_per_s": -22.2, "its_range_over_the_methods": [-25.4, -19.9], "free_energy_of_reaction_eV": 3.33}, "900 °C": {"log10_prefactor_per_s": 13.5, "log10_rate_once_there_per_s": 12.1, "log10_rate_at_1_bar_per_s": -10.4, "its_range_over_the_methods": [-12.2, -9.1], "free_energy_of_reaction_eV": 4.1}}}}, {"cell": 3, "atoms_M_and_X": [79, 64], "chosen_for": "a low top", "outcome": "The path has one saddle. With the rest of the film held, the reacting atoms have no unstable vibration at the top, so their softest stands in for it, and any rate is rougher. The products' lowest form is 0.26 eV under the path's own end. M and X stay bonded in the products.", "over_the_free_gas_and_the_bare_film_eV": {"before the top": {"r²SCAN+rVV10": 0.42, "r²SCAN": 0.86, "rev-vdW-DF2": 0.48, "PBE0-D3(BJ)": 0.23}, "top": {"r²SCAN+rVV10": 0.83, "r²SCAN": 1.26, "rev-vdW-DF2": 0.92, "PBE0-D3(BJ)": 0.6}, "products": {"r²SCAN+rVV10": 0.59, "r²SCAN": 1.03, "rev-vdW-DF2": 0.65, "PBE0-D3(BJ)": 0.34}}, "barrier_eV": {"r²SCAN+rVV10": 0.4, "r²SCAN": 0.4, "rev-vdW-DF2": 0.44, "PBE0-D3(BJ)": 0.37}, "r²SCAN+rVV10": {"zero-point_energies_to_add_eV": {"before the top": 0.08, "top": 0.08, "products": 0.13}, "bare_film": {"M's_neighbours_Å": "O 1.62, N 1.68, O 1.70, N 1.74", "X's_neighbours_Å": "Si 1.62, Si 1.63", "angles_at_X_from_M_degrees": [120], "distances_Å": {"M–X": 1.62}, "Bader_charges": {"M": 3.16, "X": -1.63}, "gap_at_Γ_eV": {"r²SCAN+rVV10": 3.21, "PBE0-D3(BJ)": 4.96}}, "before the top": {"distances_Å": {"M–X": 1.62, "M–Y": 3.29, "Y–H": 1.43, "X–H": 2.7}, "Bader_charges": {"M": 3.16, "X": -1.63, "Y": -0.15, "H": 0.13}, "Y's_neighbours_Å": "H 1.43", "gap_at_Γ_eV": {"r²SCAN+rVV10": 3.2, "PBE0-D3(BJ)": 4.94}}, "top": {"distances_Å": {"M–X": 1.72, "M–Y": 2.83, "Y–H": 1.85, "X–H": 1.06}, "Bader_charges": {"M": 3.12, "X": -1.56, "Y": -0.63, "H": 0.6}, "gap_at_Γ_eV": {"r²SCAN+rVV10": 3.21, "PBE0-D3(BJ)": 4.95}}, "products": {"distances_Å": {"M–X": 1.74, "M–Y": 2.4, "Y–H": 2.75, "X–H": 1.03}, "Bader_charges": {"M": 3.09, "X": -1.59, "Y": -0.7, "H": 0.7}, "Y's_neighbours_Å": "Si 2.40", "gap_at_Γ_eV": {"r²SCAN+rVV10": 3.15, "PBE0-D3(BJ)": 4.88}}, "atoms_about_M_at_the_top_Å": "Si(M) 0.00 0.00 0.00; N 0.62 -0.28 1.52; O -0.05 -1.62 -0.51; O(X) 1.07 0.31 -1.31; N -1.47 0.73 -0.53; H(H) 1.43 1.25 -0.96; Si -2.10 -0.48 -1.61; Si 0.58 -2.01 1.81; Br(Y) 1.44 2.39 0.48; Si 0.62 0.08 -2.92; N -0.92 -0.70 -2.91; O 3.52 0.61 -0.78; N 0.72 1.71 -3.47; N 1.87 -0.87 -3.63; Si 3.97 2.08 -1.34; N 3.05 3.09 -2.44; N 1.01 5.09 1.22", "rates": {"25 °C": {"log10_prefactor_per_s": 12.2, "log10_rate_once_there_per_s": 5.4, "log10_rate_at_1_bar_per_s": -10.7, "its_range_over_the_methods": [-18.0, -6.9], "free_energy_of_reaction_eV": 1.19}, "400 °C": {"log10_prefactor_per_s": 12.2, "log10_rate_once_there_per_s": 9.2, "log10_rate_at_1_bar_per_s": -2.3, "its_range_over_the_methods": [-5.5, -0.6], "free_energy_of_reaction_eV": 1.8}, "900 °C": {"log10_prefactor_per_s": 12.2, "log10_rate_once_there_per_s": 10.5, "log10_rate_at_1_bar_per_s": 0.7, "its_range_over_the_methods": [-1.1, 1.7], "free_energy_of_reaction_eV": 2.59}}}, "doubts": ["Some of these results are doubtful; see the notes after them."], "notes_on_the_results": {"doubts": ["The path's own end is only 0.01 eV under its top, so the way on to the products' lowest form may pass higher."]}}, {"cell": 3, "atoms_M_and_X": [92, 51], "chosen_for": "being typical", "no_result": "r²SCAN+rVV10 gave no result here. The products fell back."}, {"cell": 3, "atoms_M_and_X": [99, 55], "chosen_for": "being typical", "outcome": "The path has one saddle. M and X stay bonded in the products.", "over_the_free_gas_and_the_bare_film_eV": {"before the top": {"r²SCAN+rVV10": 2.86, "r²SCAN": 3.3, "rev-vdW-DF2": 2.76, "PBE0-D3(BJ)": 2.53}, "top": {"r²SCAN+rVV10": 3.86, "r²SCAN": 4.31, "rev-vdW-DF2": 3.71, "PBE0-D3(BJ)": 3.5}, "products": {"r²SCAN+rVV10": 2.34, "r²SCAN": 2.78, "rev-vdW-DF2": 2.23, "PBE0-D3(BJ)": 1.95}}, "barrier_eV": {"r²SCAN+rVV10": 1.0, "r²SCAN": 1.01, "rev-vdW-DF2": 0.95, "PBE0-D3(BJ)": 0.97}, "r²SCAN+rVV10": {"zero-point_energies_to_add_eV": {"before the top": 0.1, "top": 0.15, "products": 0.16}, "top's_imaginary_wavenumber_with_the_rest_of_the_film_held_per_cm": 538, "bare_film": {"M's_neighbours_Å": "O 1.59, O 1.60, O 1.64, N 1.73", "X's_neighbours_Å": "Si 1.60, Si 1.61", "angles_at_X_from_M_degrees": [145], "distances_Å": {"M–X": 1.6}, "Bader_charges": {"M": 3.23, "X": -1.65}, "gap_at_Γ_eV": {"r²SCAN+rVV10": 3.21, "PBE0-D3(BJ)": 4.96}}, "before the top": {"distances_Å": {"M–X": 1.62, "M–Y": 3.22, "Y–H": 1.45, "X–H": 2.68}, "Bader_charges": {"M": 3.22, "X": -1.65, "Y": -0.22, "H": 0.18}, "Y's_neighbours_Å": "H 1.45", "other_bonds_changed": {"made": {"Si–Br(Y)": 1}}, "gap_at_Γ_eV": {"r²SCAN+rVV10": 3.18, "PBE0-D3(BJ)": 4.91}}, "top": {"distances_Å": {"M–X": 1.74, "M–Y": 3.29, "Y–H": 2.85, "X–H": 0.97}, "Bader_charges": {"M": 3.21, "X": -1.5, "Y": -0.69, "H": 0.61}, "other_bonds_changed": {"made": {"Si–Br(Y)": 2}}, "gap_at_Γ_eV": {"r²SCAN+rVV10": 2.91, "PBE0-D3(BJ)": 4.61}}, "products": {"distances_Å": {"M–X": 1.94, "M–Y": 2.3, "Y–H": 3.52, "X–H": 0.99}, "Bader_charges": {"M": 3.13, "X": -1.52, "Y": -0.68, "H": 0.66}, "Y's_neighbours_Å": "Si 2.30", "other_bonds_changed": {"made": {"N–Si": 1, "Si–Br(Y)": 1}}, "gap_at_Γ_eV": {"r²SCAN+rVV10": 3.33, "PBE0-D3(BJ)": 5.04}}, "atoms_about_M_at_the_top_Å": "Si(M) 0.00 0.00 0.00; O -0.42 -1.02 1.11; O -0.84 0.95 -1.02; N 1.35 -0.51 -0.88; O(X) 0.30 1.38 1.01; H(H) 0.95 1.87 0.47; O -1.01 -2.00 -1.40; Si -0.28 2.32 -1.68; Si 1.61 0.25 -2.41; Si 2.49 -1.82 -0.39; Br(Y) 3.04 0.09 1.25; Si 0.79 2.06 2.55; N 0.24 0.59 3.42; N 0.29 3.60 -0.69; N 2.30 -2.63 1.15; N 1.97 3.06 1.76; O 3.02 2.75 -0.74; Si 1.93 3.70 0.05; Si 3.07 -1.95 2.70; O 3.43 1.66 3.62; O 4.35 -1.07 3.31", "rates": {"25 °C": {"log10_prefactor_per_s": 11.8, "log10_rate_once_there_per_s": -5.0, "log10_rate_at_1_bar_per_s": -63.1, "its_range_over_the_methods": [-70.7, -57.1], "free_energy_of_reaction_eV": 2.98}, "400 °C": {"log10_prefactor_per_s": 12.6, "log10_rate_once_there_per_s": 5.1, "log10_rate_at_1_bar_per_s": -25.4, "its_range_over_the_methods": [-28.7, -22.7], "free_energy_of_reaction_eV": 3.61}, "900 °C": {"log10_prefactor_per_s": 12.8, "log10_rate_once_there_per_s": 8.5, "log10_rate_at_1_bar_per_s": -12.5, "its_range_over_the_methods": [-14.4, -10.9], "free_energy_of_reaction_eV": 4.43}}}}], "run_times": ["r²SCAN+rVV10 relaxation of the film alone, in VASP, 3 runs (110 atoms): 224 to 251 s each on 16 vCPUs (AMD EPYC, Intel Xeon).", "a search for the reaction's paths with the learned potential PET-MAD and D3(BJ), 3 runs (112 atoms): 8,534 to 11,115 s each on 8 vCPUs (AMD EPYC).", "r²SCAN+rVV10 search for the saddle and its two sides, in VASP, with the learned potential PET-MAD choosing the steps, 6 runs (112 atoms): 1,188 to 5,730 s each on 16 vCPUs (AMD EPYC, Intel Xeon).", "r²SCAN+rVV10 relaxation of the products, in VASP, with the learned potential PET-MAD choosing the steps, 6 runs (112 atoms): 172 to 267 s each on 16 vCPUs (AMD EPYC, Intel Xeon).", "single points in r²SCAN+rVV10, then rev-vdW-DF2, then r²SCAN, then PBE0-D3(BJ), in VASP, 19 runs (2 to 112 atoms): 338 to 1,793 s each on 16 vCPUs (AMD EPYC, Intel Xeon).", "r²SCAN+rVV10 vibrations of the reacting atoms, by finite differences, in VASP, 20 runs (110 to 112 atoms): 449 to 1,586 s each on 16 vCPUs (AMD EPYC, Intel Xeon).", "r²SCAN+rVV10 single points with no spin, opposed spins and as a triplet, in VASP, 10 runs (112 atoms): 378 to 621 s each on 16 vCPUs (AMD EPYC, Intel Xeon).", "r²SCAN+rVV10 relaxation of the film once the gas is taken out, in VASP, with the learned potential PET-MAD choosing the steps, 5 runs (110 atoms): 228 to 277 s each on 16 vCPUs (AMD EPYC, Intel Xeon).", "r²SCAN+rVV10 relaxation and vibrations of the free gas, in VASP (2 atoms): 370 s on 16 vCPUs (AMD EPYC)."]}